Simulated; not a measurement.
{"material": "amorphous Y₀.₉Ge₀.₁O₁.₅₅ on GaN", "family": "amorphous insulators on GaN and silicon carbide", "design": {"channel": "GaN", "host": "Y", "guest": "Ge", "share": 0.1, "nitrogen": 0}, "what": "one periodic stack of amorphous Y₀.₉Ge₀.₁O₁.₅₅ and GaN(0001), with two interfaces", "formula": "Ga120Y36Ge4H18N120O71", "method": "Quenched from the melt with the learned potential PET-MAD, and partly relaxed in r²SCAN with the channel's inner planes held. The barriers use this stack's line-up, HSE06 edges for the channel, and dielectric-dependent PBE0 edges for the vibrating glass. The channel is two mirrored halves, whose backs are capped with hydrogen and face each other across a gap.", "check_against_measurements": {"summary": "Barriers for holes were compared with 18 photoemission values from three groups, mostly of simple oxides on GaN. A change of insulator within one group's values was 0.63 eV off, against 1.03 eV for predicting no change, but among the metal oxides alone it was hardly better than predicting no change. Barriers for electrons failed the same check (1.6 eV off, no better than no change), and oxynitrides, the interface's own dipole and the other properties are unchecked.", "properties": {"barrier for holes": {"bar": "missed, with an error in a change of 0.63 eV, where 0.5 was allowed and predicting no change gives 1.03", "least_change_taken_as_resolved": "0.65 eV"}}, "failed": {"barrier for electrons": "an error in a change of 1.63 eV, against a bar of 0.50 and 1.60 for predicting no change"}}, "known_limit": "Against 12 measured cases on GaN and SiC, ten of this method's conduction edges were within about 0.8 eV, as often high as low. MgO's was about 3 eV too low, and that of an oxide of Al and Ti 1.5 eV too high. So a change in the barrier for electrons between insulators was no better than predicting none.", "caveats": ["By our own rule, a cell is partly crystallised if its cations' strongest Bragg peak is over half a perfect crystal's. Glassy ones have 0.15 to 0.4 of it, and some lie between.", "The hybrid's gaps of these glasses can miss those of real films by about 2 eV either way. Silica's is 9.9 eV against a measured 8.9 (Afanas'ev and Stesmans, 2000), and MgO's barriers on GaN are 2.3 eV for holes and 0.1 for electrons, against a measured 1.2 and 2.8 (Supardan and colleagues, 2019)."], "quench_ps": 13.8, "partly_crystallised": false, "strongest_bragg_peak_of_the_cations": 0.218, "barriers_ev": {"electrons": 1.378, "holes": 1.135}, "r2scan_gap_at_one_k_point_ev": 2.172, "largest_force_left_ev_angstrom": 0.032, "structure_from_learned_potential": {"lattice_angstrom": [[9.567, 5.524, 0.0], [-9.567, 5.524, 0.0], [0.0, 0.0, 47.01]], "sites_fractional": [["Ga", 0.9999, 0.4968, 0.5887], ["Ga", 0.1641, 0.8382, 0.5992], ["Ga", 0.0012, 0.0032, 0.5952], ["Ga", 0.163, 0.3269, 0.5955], ["Ga", 0.3322, 0.6651, 0.5993], ["Ga", 0.3343, 0.1673, 0.5937], ["Ga", 0.4955, 0.4996, 0.5999], ["Ga", 0.6708, 0.8295, 0.6007], ["Ga", 0.4975, 0.9929, 0.5948], ["Ga", 0.6626, 0.325, 0.5985], ["Ga", 0.8375, 0.6551, 0.5972], ["Ga", 0.828, 0.1614, 0.5964], ["N", 0.1662, 0.6692, 0.5845], ["N", 0.3307, 0.9959, 0.5824], ["N", 0.166, 0.1654, 0.581], ["N", 0.3305, 0.4988, 0.5841], ["N", 0.5019, 0.8238, 0.584], ["N", 0.5044, 0.3387, 0.5835], ["N", 0.6692, 0.6613, 0.5857], ["N", 0.8297, 0.9957, 0.5833], ["N", 0.6633, 0.1632, 0.5826], ["N", 0.8288, 0.4889, 0.5824], ["N", 0.9969, 0.8303, 0.5836], ["N", 0.9957, 0.3281, 0.5819], ["Ga", 0.1695, 0.6699, 0.5415], ["Ga", 0.3329, 0.9992, 0.5413], ["Ga", 0.1665, 0.1663, 0.5405], ["Ga", 0.334, 0.5004, 0.5424], ["Ga", 0.5011, 0.8313, 0.5423], ["Ga", 0.5014, 0.3354, 0.542], ["Ga", 0.6666, 0.6662, 0.5431], ["Ga", 0.8318, 0.9984, 0.5419], ["Ga", 0.6663, 0.1669, 0.5415], ["Ga", 0.8304, 0.4985, 0.5406], ["Ga", 1.0, 0.8331, 0.542], ["Ga", 0.9993, 0.3306, 0.5403], ["N", 0.0, 0.5, 0.528], ["N", 0.1667, 0.8333, 0.528], ["N", 0.0, 0.0, 0.528], ["N", 0.1667, 0.3333, 0.528], ["N", 0.3333, 0.6667, 0.528], ["N", 0.3333, 0.1667, 0.528], ["N", 0.5, 0.5, 0.528], ["N", 0.6667, 0.8333, 0.528], ["N", 0.5, 0.0, 0.528], ["N", 0.6667, 0.3333, 0.528], ["N", 0.8333, 0.6667, 0.528], ["N", 0.8333, 0.1667, 0.528], ["Ga", 0.0, 0.5, 0.4864], ["Ga", 0.1667, 0.8333, 0.4864], ["Ga", 0.0, 0.0, 0.4864], ["Ga", 0.1667, 0.3333, 0.4864], ["Ga", 0.3333, 0.6667, 0.4864], ["Ga", 0.3333, 0.1667, 0.4864], ["Ga", 0.5, 0.5, 0.4864], ["Ga", 0.6667, 0.8333, 0.4864], ["Ga", 0.5, 0.0, 0.4864], ["Ga", 0.6667, 0.3333, 0.4864], ["Ga", 0.8333, 0.6667, 0.4864], ["Ga", 0.8333, 0.1667, 0.4864], ["N", 0.1667, 0.6667, 0.4727], ["N", 0.3333, 1.0, 0.4727], ["N", 0.1667, 0.1667, 0.4727], ["N", 0.3333, 0.5, 0.4727], ["N", 0.5, 0.8333, 0.4727], ["N", 0.5, 0.3333, 0.4727], ["N", 0.6667, 0.6667, 0.4727], ["N", 0.8333, 1.0, 0.4727], ["N", 0.6667, 0.1667, 0.4727], ["N", 0.8333, 0.5, 0.4727], ["N", 0.0, 0.8333, 0.4727], ["N", 1.0, 0.3333, 0.4727], ["Ga", 0.1667, 0.6667, 0.4311], ["Ga", 0.3333, 1.0, 0.4311], ["Ga", 0.1667, 0.1667, 0.4311], ["Ga", 0.3333, 0.5, 0.4311], ["Ga", 0.5, 0.8333, 0.4311], ["Ga", 0.5, 0.3333, 0.4311], ["Ga", 0.6667, 0.6667, 0.4311], ["Ga", 0.8333, 1.0, 0.4311], ["Ga", 0.6667, 0.1667, 0.4311], ["Ga", 0.8333, 0.5, 0.4311], ["Ga", 0.0, 0.8333, 0.4311], ["Ga", 1.0, 0.3333, 0.4311], ["N", 0.0, 0.5, 0.4175], ["N", 0.1667, 0.8333, 0.4175], ["N", 0.0, 0.0, 0.4175], ["N", 0.1667, 0.3333, 0.4175], ["N", 0.3333, 0.6667, 0.4175], ["N", 0.3333, 0.1667, 0.4175], ["N", 0.5, 0.5, 0.4175], ["N", 0.6667, 0.8333, 0.4175], ["N", 0.5, 0.0, 0.4175], ["N", 0.6667, 0.3333, 0.4175], ["N", 0.8333, 0.6667, 0.4175], ["N", 0.8333, 0.1667, 0.4175], ["Ga", 0.0, 0.5, 0.3759], ["Ga", 0.1667, 0.8333, 0.3759], ["Ga", 0.0, 0.0, 0.3759], ["Ga", 0.1667, 0.3333, 0.3759], ["Ga", 0.3333, 0.6667, 0.3759], ["Ga", 0.3333, 0.1667, 0.3759], ["Ga", 0.5, 0.5, 0.3759], ["Ga", 0.6667, 0.8333, 0.3759], ["Ga", 0.5, 0.0, 0.3759], ["Ga", 0.6667, 0.3333, 0.3759], ["Ga", 0.8333, 0.6667, 0.3759], ["Ga", 0.8333, 0.1667, 0.3759], ["N", 0.1667, 0.6667, 0.3622], ["N", 0.3333, 1.0, 0.3622], ["N", 0.1667, 0.1667, 0.3622], ["N", 0.3333, 0.5, 0.3622], ["N", 0.5, 0.8333, 0.3622], ["N", 0.5, 0.3333, 0.3622], ["N", 0.6667, 0.6667, 0.3622], ["N", 0.8333, 1.0, 0.3622], ["N", 0.6667, 0.1667, 0.3622], ["N", 0.8333, 0.5, 0.3622], ["N", 0.0, 0.8333, 0.3622], ["N", 1.0, 0.3333, 0.3622], ["H", 0.3333, 1.0, 0.3405], ["H", 0.1667, 0.1667, 0.3405], ["H", 0.3333, 0.5, 0.3405], ["H", 0.5, 0.8333, 0.3405], ["H", 0.6667, 0.6667, 0.3405], ["H", 0.6667, 0.1667, 0.3405], ["H", 0.8333, 0.5, 0.3405], ["H", 0.0, 0.8333, 0.3405], ["H", 1.0, 0.3333, 0.3405], ["Ga", 0.9951, 0.4982, 0.9983], ["Ga", 0.1695, 0.8391, 0.0003], ["Ga", 0.9998, 0.0089, 0.9995], ["Ga", 0.1799, 0.343, 0.9978], ["Ga", 0.3292, 0.6713, 0.9993], ["Ga", 0.3271, 0.1606, 0.0004], ["Ga", 0.505, 0.5104, 0.0008], ["Ga", 0.6676, 0.8358, 0.0075], ["Ga", 0.5071, 0.0071, 0.9994], ["Ga", 0.6616, 0.341, 0.0015], ["Ga", 0.8447, 0.6793, 0.9975], ["Ga", 0.8326, 0.1721, 0.9988], ["N", 0.1615, 0.6668, 0.0133], ["N", 0.339, 0.0013, 0.0142], ["N", 0.1668, 0.1719, 0.0137], ["N", 0.3379, 0.5103, 0.0137], ["N", 0.4996, 0.8357, 0.0135], ["N", 0.4914, 0.3357, 0.0141], ["N", 0.6756, 0.6728, 0.0141], ["N", 0.8319, 0.0055, 0.0141], ["N", 0.6691, 0.1751, 0.0138], ["N", 0.8343, 0.5079, 0.013], ["N", 0.0048, 0.8444, 0.0137], ["N", 0.0055, 0.3363, 0.012], ["Ga", 0.1653, 0.6662, 0.0548], ["Ga", 0.3341, 0.0002, 0.0553], ["Ga", 0.167, 0.1678, 0.055], ["Ga", 0.3332, 0.5007, 0.0549], ["Ga", 0.4978, 0.8334, 0.0559], ["Ga", 0.4982, 0.3329, 0.0554], ["Ga", 0.6683, 0.6655, 0.056], ["Ga", 0.8354, 0.0028, 0.056], ["Ga", 0.6674, 0.1678, 0.0551], ["Ga", 0.8344, 0.5016, 0.0547], ["Ga", 0.0006, 0.8345, 0.0549], ["Ga", 0.0016, 0.3343, 0.0541], ["N", 0.0, 0.5, 0.0689], ["N", 0.1667, 0.8333, 0.0689], ["N", 0.0, 0.0, 0.0689], ["N", 0.1667, 0.3333, 0.0689], ["N", 0.3333, 0.6667, 0.0689], ["N", 0.3333, 0.1667, 0.0689], ["N", 0.5, 0.5, 0.0689], ["N", 0.6667, 0.8333, 0.0689], ["N", 0.5, 0.0, 0.0689], ["N", 0.6667, 0.3333, 0.0689], ["N", 0.8333, 0.6667, 0.0689], ["N", 0.8333, 0.1667, 0.0689], ["Ga", 0.0, 0.5, 0.1105], ["Ga", 0.1667, 0.8333, 0.1105], ["Ga", 0.0, 0.0, 0.1105], ["Ga", 0.1667, 0.3333, 0.1105], ["Ga", 0.3333, 0.6667, 0.1105], ["Ga", 0.3333, 0.1667, 0.1105], ["Ga", 0.5, 0.5, 0.1105], ["Ga", 0.6667, 0.8333, 0.1105], ["Ga", 0.5, 0.0, 0.1105], ["Ga", 0.6667, 0.3333, 0.1105], ["Ga", 0.8333, 0.6667, 0.1105], ["Ga", 0.8333, 0.1667, 0.1105], ["N", 0.1667, 0.6667, 0.1241], ["N", 0.3333, 1.0, 0.1241], ["N", 0.1667, 0.1667, 0.1241], ["N", 0.3333, 0.5, 0.1241], ["N", 0.5, 0.8333, 0.1241], ["N", 0.5, 0.3333, 0.1241], ["N", 0.6667, 0.6667, 0.1241], ["N", 0.8333, 1.0, 0.1241], ["N", 0.6667, 0.1667, 0.1241], ["N", 0.8333, 0.5, 0.1241], ["N", 0.0, 0.8333, 0.1241], ["N", 1.0, 0.3333, 0.1241], ["Ga", 0.1667, 0.6667, 0.1657], ["Ga", 0.3333, 1.0, 0.1657], ["Ga", 0.1667, 0.1667, 0.1657], ["Ga", 0.3333, 0.5, 0.1657], ["Ga", 0.5, 0.8333, 0.1657], ["Ga", 0.5, 0.3333, 0.1657], ["Ga", 0.6667, 0.6667, 0.1657], ["Ga", 0.8333, 1.0, 0.1657], ["Ga", 0.6667, 0.1667, 0.1657], ["Ga", 0.8333, 0.5, 0.1657], ["Ga", 0.0, 0.8333, 0.1657], ["Ga", 1.0, 0.3333, 0.1657], ["N", 0.0, 0.5, 0.1794], ["N", 0.1667, 0.8333, 0.1794], ["N", 0.0, 0.0, 0.1794], ["N", 0.1667, 0.3333, 0.1794], ["N", 0.3333, 0.6667, 0.1794], ["N", 0.3333, 0.1667, 0.1794], ["N", 0.5, 0.5, 0.1794], ["N", 0.6667, 0.8333, 0.1794], ["N", 0.5, 0.0, 0.1794], ["N", 0.6667, 0.3333, 0.1794], ["N", 0.8333, 0.6667, 0.1794], ["N", 0.8333, 0.1667, 0.1794], ["Ga", 0.0, 0.5, 0.221], ["Ga", 0.1667, 0.8333, 0.221], ["Ga", 0.0, 0.0, 0.221], ["Ga", 0.1667, 0.3333, 0.221], ["Ga", 0.3333, 0.6667, 0.221], ["Ga", 0.3333, 0.1667, 0.221], ["Ga", 0.5, 0.5, 0.221], ["Ga", 0.6667, 0.8333, 0.221], ["Ga", 0.5, 0.0, 0.221], ["Ga", 0.6667, 0.3333, 0.221], ["Ga", 0.8333, 0.6667, 0.221], ["Ga", 0.8333, 0.1667, 0.221], ["N", 0.1667, 0.6667, 0.2346], ["N", 0.3333, 1.0, 0.2346], ["N", 0.1667, 0.1667, 0.2346], ["N", 0.3333, 0.5, 0.2346], ["N", 0.5, 0.8333, 0.2346], ["N", 0.5, 0.3333, 0.2346], ["N", 0.6667, 0.6667, 0.2346], ["N", 0.8333, 1.0, 0.2346], ["N", 0.6667, 0.1667, 0.2346], ["N", 0.8333, 0.5, 0.2346], ["N", 0.0, 0.8333, 0.2346], ["N", 1.0, 0.3333, 0.2346], ["H", 0.3333, 1.0, 0.2563], ["H", 0.1667, 0.1667, 0.2563], ["H", 0.3333, 0.5, 0.2563], ["H", 0.5, 0.8333, 0.2563], ["H", 0.6667, 0.6667, 0.2563], ["H", 0.6667, 0.1667, 0.2563], ["H", 0.8333, 0.5, 0.2563], ["H", 0.0, 0.8333, 0.2563], ["H", 1.0, 0.3333, 0.2563], ["O", 0.2154, 0.5467, 0.9063], ["Y", 0.0545, 0.9209, 0.9332], ["O", 0.3148, 0.6796, 0.9603], ["O", 0.7864, 0.1314, 0.6953], ["Y", 0.3931, 0.7607, 0.8048], ["Y", 0.3202, 0.3289, 0.7226], ["O", 0.5198, 0.8856, 0.6882], ["O", 0.1979, 0.7573, 0.79], ["Y", 0.635, 0.1206, 0.6615], ["Y", 0.5207, 0.6427, 0.7534], ["O", 0.6478, 0.2986, 0.7909], ["O", 0.9938, 0.973, 0.6874], ["Y", 0.5836, 0.7272, 0.682], ["O", 0.2543, 0.2669, 0.6795], ["Y", 0.3474, 0.426, 0.8165], ["O", 0.0887, 0.8639, 0.7464], ["O", 0.1927, 0.854, 0.9083], ["Ge", 0.9222, 0.7557, 0.8601], ["Y", 0.3839, 0.0159, 0.9323], ["O", 0.9712, 0.9023, 0.8366], ["O", 0.126, 0.3163, 0.633], ["O", 0.473, 0.5039, 0.6401], ["O", 0.6574, 0.2595, 0.8558], ["Y", 0.2625, 0.4672, 0.6627], ["O", 0.814, 0.1519, 0.635], ["O", 0.2998, 0.0752, 0.8529], ["Y", 0.9111, 0.0469, 0.8145], ["O", 0.4381, 0.7991, 0.7549], ["O", 0.0251, 0.4384, 0.8587], ["O", 0.5273, 0.5432, 0.9623], ["O", 0.2582, 0.3913, 0.8609], ["Y", 0.4943, 0.3341, 0.6602], ["O", 0.0909, 0.4993, 0.7432], ["Y", 0.0278, 0.2182, 0.9361], ["O", 0.4819, 0.9431, 0.9004], ["O", 0.5368, 0.6379, 0.7992], ["Y", 0.9578, 0.9569, 0.7344], ["O", 0.4348, 0.942, 0.8273], ["O", 0.9068, 0.8013, 0.8957], ["O", 0.6338, 0.3535, 0.9637], ["Y", 0.7717, 0.3361, 0.9347], ["O", 0.4948, 0.9688, 0.6326], ["Ge", 0.7012, 0.5136, 0.7165], ["O", 0.5303, 0.0048, 0.9607], ["Y", 0.1184, 0.3561, 0.7732], ["O", 0.8283, 0.4631, 0.7082], ["Y", 0.7279, 0.6502, 0.9254], ["Y", 0.6202, 0.9738, 0.7289], ["Y", 0.0472, 0.8418, 0.7941], ["O", 0.1227, 0.1241, 0.9092], ["O", 0.9729, 0.4831, 0.9585], ["O", 0.8297, 0.1978, 0.9071], ["Y", 0.6058, 0.4033, 0.8769], ["O", 0.515, 0.2309, 0.9131], ["O", 0.6584, 0.3135, 0.6383], ["Ge", 0.2001, 0.509, 0.8697], ["O", 0.1339, 0.219, 0.8081], ["O", 0.4088, 0.5488, 0.7045], ["Y", 0.6878, 0.531, 0.8028], ["O", 0.2209, 0.3592, 0.9585], ["O", 0.9417, 0.1175, 0.8575], ["O", 0.5077, 0.4915, 0.9068], ["O", 0.9082, 0.9222, 0.7786], ["O", 0.9868, 0.0344, 0.9612], ["Y", 0.055, 0.5695, 0.8188], ["Y", 0.4927, 0.1604, 0.8267], ["O", 0.6789, 0.5655, 0.7504], ["Y", 0.2041, 0.0535, 0.6634], ["O", 0.761, 0.6098, 0.8494], ["O", 0.1749, 0.8438, 0.9615], ["O", 0.7622, 0.1733, 0.7539], ["O", 0.4082, 0.0803, 0.6776], ["O", 0.8272, 0.1719, 0.96], ["Y", 0.4182, 0.6083, 0.9311], ["O", 0.6991, 0.8131, 0.6402], ["Ge", 0.7649, 0.2365, 0.7888], ["O", 0.1634, 0.8594, 0.6385], ["Y", 0.1481, 0.1441, 0.8639], ["O", 0.5051, 0.3763, 0.8293], ["O", 0.6944, 0.8317, 0.7247], ["Y", 0.9698, 0.1624, 0.6635], ["O", 0.7426, 0.1076, 0.8136], ["Y", 0.3034, 0.877, 0.867], ["O", 0.338, 0.1906, 0.6314], ["O", 0.9388, 0.3615, 0.7958], ["Y", 0.1877, 0.7249, 0.7426], ["Y", 0.3309, 0.8452, 0.6639], ["O", 0.2293, 0.5312, 0.8027], ["O", 0.3067, 0.6575, 0.6389], ["Y", 0.1372, 0.661, 0.936], ["Y", 0.6612, 0.9899, 0.927], ["O", 0.0728, 0.2091, 0.7341], ["O", 0.1524, 0.7162, 0.6935], ["O", 0.6299, 0.7848, 0.9268], ["O", 0.7814, 0.4949, 0.9067], ["Y", 0.9205, 0.3234, 0.721], ["O", 0.0671, 0.7352, 0.8507], ["O", 0.0333, 0.3991, 0.6789], ["O", 0.3459, 0.4217, 0.764], ["O", 0.3089, 0.1297, 0.9614], ["Y", 0.8364, 0.2331, 0.8621], ["Y", 0.8832, 0.8084, 0.6553], ["O", 0.5364, 0.3687, 0.7076], ["O", 0.8858, 0.6324, 0.6349], ["O", 0.0094, 0.0145, 0.6341], ["O", 0.7416, 0.6437, 0.6892], ["Y", 0.976, 0.561, 0.6715], ["Y", 0.4395, 0.3313, 0.9423], ["O", 0.875, 0.7241, 0.9592], ["O", 0.2891, 0.6707, 0.8512], ["O", 0.908, 0.6254, 0.7976]]}, "structure_after_r2scan": {"lattice_angstrom": [[9.567, 5.524, 0.0], [-9.567, 5.524, 0.0], [0.0, 0.0, 47.01]], "sites_fractional": [["Ga", 0.0002, 0.4961, 0.5891], ["Ga", 0.1645, 0.8369, 0.5993], ["Ga", 0.0018, 0.0024, 0.5954], ["Ga", 0.1636, 0.3264, 0.5957], ["Ga", 0.3327, 0.6642, 0.5995], ["Ga", 0.3343, 0.1665, 0.5939], ["Ga", 0.4964, 0.4993, 0.6], ["Ga", 0.6712, 0.8288, 0.6007], ["Ga", 0.4983, 0.992, 0.595], ["Ga", 0.6632, 0.324, 0.5984], ["Ga", 0.8377, 0.6536, 0.5973], ["Ga", 0.8288, 0.1608, 0.5966], ["N", 0.167, 0.6685, 0.5846], ["N", 0.3314, 0.9953, 0.5827], ["N", 0.1664, 0.1648, 0.5811], ["N", 0.3312, 0.4983, 0.5842], ["N", 0.5022, 0.823, 0.584], ["N", 0.5046, 0.3378, 0.5836], ["N", 0.6699, 0.6609, 0.5857], ["N", 0.8303, 0.9951, 0.5834], ["N", 0.6638, 0.1621, 0.5826], ["N", 0.8291, 0.4882, 0.5822], ["N", 0.9974, 0.8293, 0.5837], ["N", 0.9962, 0.3277, 0.582], ["Ga", 0.1696, 0.6698, 0.5417], ["Ga", 0.3329, 0.9992, 0.5415], ["Ga", 0.1664, 0.1663, 0.5406], ["Ga", 0.334, 0.5004, 0.5425], ["Ga", 0.5012, 0.8313, 0.5424], ["Ga", 0.5015, 0.3354, 0.5422], ["Ga", 0.6666, 0.6661, 0.5432], ["Ga", 0.8319, 0.9984, 0.542], ["Ga", 0.6664, 0.1667, 0.5416], ["Ga", 0.8305, 0.4984, 0.5407], ["Ga", 1.0, 0.833, 0.5421], ["Ga", 0.9993, 0.3306, 0.5405], ["N", 0.0, 0.5, 0.528], ["N", 0.1667, 0.8333, 0.528], ["N", 0.0, 0.0, 0.528], ["N", 0.1667, 0.3333, 0.528], ["N", 0.3333, 0.6667, 0.528], ["N", 0.3333, 0.1667, 0.528], ["N", 0.5, 0.5, 0.528], ["N", 0.6667, 0.8333, 0.528], ["N", 0.5, 0.0, 0.528], ["N", 0.6667, 0.3333, 0.528], ["N", 0.8333, 0.6667, 0.528], ["N", 0.8333, 0.1667, 0.528], ["Ga", 0.0, 0.5, 0.4864], ["Ga", 0.1667, 0.8333, 0.4864], ["Ga", 0.0, 0.0, 0.4864], ["Ga", 0.1667, 0.3333, 0.4864], ["Ga", 0.3333, 0.6667, 0.4864], ["Ga", 0.3333, 0.1667, 0.4864], ["Ga", 0.5, 0.5, 0.4864], ["Ga", 0.6667, 0.8333, 0.4864], ["Ga", 0.5, 0.0, 0.4864], ["Ga", 0.6667, 0.3333, 0.4864], ["Ga", 0.8333, 0.6667, 0.4864], ["Ga", 0.8333, 0.1667, 0.4864], ["N", 0.1667, 0.6667, 0.4727], ["N", 0.3333, 1.0, 0.4727], ["N", 0.1667, 0.1667, 0.4727], ["N", 0.3333, 0.5, 0.4727], ["N", 0.5, 0.8333, 0.4727], ["N", 0.5, 0.3333, 0.4727], ["N", 0.6667, 0.6667, 0.4727], ["N", 0.8333, 1.0, 0.4727], ["N", 0.6667, 0.1667, 0.4727], ["N", 0.8333, 0.5, 0.4727], ["N", 0.0, 0.8333, 0.4727], ["N", 1.0, 0.3333, 0.4727], ["Ga", 0.1667, 0.6667, 0.4311], ["Ga", 0.3333, 1.0, 0.4311], ["Ga", 0.1667, 0.1667, 0.4311], ["Ga", 0.3333, 0.5, 0.4311], ["Ga", 0.5, 0.8333, 0.4311], ["Ga", 0.5, 0.3333, 0.4311], ["Ga", 0.6667, 0.6667, 0.4311], ["Ga", 0.8333, 1.0, 0.4311], ["Ga", 0.6667, 0.1667, 0.4311], ["Ga", 0.8333, 0.5, 0.4311], ["Ga", 0.0, 0.8333, 0.4311], ["Ga", 1.0, 0.3333, 0.4311], ["N", 0.0, 0.5, 0.4175], ["N", 0.1667, 0.8333, 0.4175], ["N", 0.0, 0.0, 0.4175], ["N", 0.1667, 0.3333, 0.4175], ["N", 0.3333, 0.6667, 0.4175], ["N", 0.3333, 0.1667, 0.4175], ["N", 0.5, 0.5, 0.4175], ["N", 0.6667, 0.8333, 0.4175], ["N", 0.5, 0.0, 0.4175], ["N", 0.6667, 0.3333, 0.4175], ["N", 0.8333, 0.6667, 0.4175], ["N", 0.8333, 0.1667, 0.4175], ["Ga", 0.0, 0.5, 0.3759], ["Ga", 0.1667, 0.8333, 0.3759], ["Ga", 0.0, 0.0, 0.3759], ["Ga", 0.1667, 0.3333, 0.3759], ["Ga", 0.3333, 0.6667, 0.3759], ["Ga", 0.3333, 0.1667, 0.3759], ["Ga", 0.5, 0.5, 0.3759], ["Ga", 0.6667, 0.8333, 0.3759], ["Ga", 0.5, 0.0, 0.3759], ["Ga", 0.6667, 0.3333, 0.3759], ["Ga", 0.8333, 0.6667, 0.3759], ["Ga", 0.8333, 0.1667, 0.3759], ["N", 0.1667, 0.6667, 0.3622], ["N", 0.3333, 1.0, 0.3622], ["N", 0.1667, 0.1667, 0.3622], ["N", 0.3333, 0.5, 0.3622], ["N", 0.5, 0.8333, 0.3622], ["N", 0.5, 0.3333, 0.3622], ["N", 0.6667, 0.6667, 0.3622], ["N", 0.8333, 1.0, 0.3622], ["N", 0.6667, 0.1667, 0.3622], ["N", 0.8333, 0.5, 0.3622], ["N", 0.0, 0.8333, 0.3622], ["N", 1.0, 0.3333, 0.3622], ["H", 0.3333, 1.0, 0.3405], ["H", 0.1667, 0.1667, 0.3405], ["H", 0.3333, 0.5, 0.3405], ["H", 0.5, 0.8333, 0.3405], ["H", 0.6667, 0.6667, 0.3405], ["H", 0.6667, 0.1667, 0.3405], ["H", 0.8333, 0.5, 0.3405], ["H", 0.0, 0.8333, 0.3405], ["H", 1.0, 0.3333, 0.3405], ["Ga", 0.9956, 0.4973, 0.9983], ["Ga", 0.1697, 0.8378, 0.0003], ["Ga", 0.0001, 0.0076, 0.9996], ["Ga", 0.1785, 0.3411, 0.998], ["Ga", 0.3298, 0.6697, 0.9991], ["Ga", 0.3277, 0.16, 0.0005], ["Ga", 0.5042, 0.5094, 0.0007], ["Ga", 0.6678, 0.835, 0.0069], ["Ga", 0.5073, 0.0065, 0.9994], ["Ga", 0.6623, 0.3407, 0.0013], ["Ga", 0.8447, 0.678, 0.9976], ["Ga", 0.833, 0.1714, 0.9988], ["N", 0.1623, 0.6658, 0.0132], ["N", 0.339, 0.0003, 0.0142], ["N", 0.1672, 0.1708, 0.0138], ["N", 0.3372, 0.5086, 0.0137], ["N", 0.4997, 0.8349, 0.0135], ["N", 0.4921, 0.3354, 0.014], ["N", 0.6754, 0.6718, 0.0139], ["N", 0.8321, 0.0046, 0.014], ["N", 0.6694, 0.1748, 0.0138], ["N", 0.8349, 0.5071, 0.013], ["N", 0.0052, 0.8434, 0.0137], ["N", 0.0054, 0.3357, 0.0122], ["Ga", 0.1653, 0.666, 0.0546], ["Ga", 0.334, 1.0, 0.0552], ["Ga", 0.167, 0.1678, 0.0549], ["Ga", 0.333, 0.5005, 0.0549], ["Ga", 0.4978, 0.8333, 0.0556], ["Ga", 0.4983, 0.3329, 0.0552], ["Ga", 0.6684, 0.6656, 0.0558], ["Ga", 0.8352, 0.0026, 0.0558], ["Ga", 0.6672, 0.1678, 0.0549], ["Ga", 0.8344, 0.5015, 0.0546], ["Ga", 0.0006, 0.8346, 0.0548], ["Ga", 0.0016, 0.3342, 0.054], ["N", 0.0, 0.5, 0.0689], ["N", 0.1667, 0.8333, 0.0689], ["N", 0.0, 0.0, 0.0689], ["N", 0.1667, 0.3333, 0.0689], ["N", 0.3333, 0.6667, 0.0689], ["N", 0.3333, 0.1667, 0.0689], ["N", 0.5, 0.5, 0.0689], ["N", 0.6667, 0.8333, 0.0689], ["N", 0.5, 0.0, 0.0689], ["N", 0.6667, 0.3333, 0.0689], ["N", 0.8333, 0.6667, 0.0689], ["N", 0.8333, 0.1667, 0.0689], ["Ga", 0.0, 0.5, 0.1105], ["Ga", 0.1667, 0.8333, 0.1105], ["Ga", 0.0, 0.0, 0.1105], ["Ga", 0.1667, 0.3333, 0.1105], ["Ga", 0.3333, 0.6667, 0.1105], ["Ga", 0.3333, 0.1667, 0.1105], ["Ga", 0.5, 0.5, 0.1105], ["Ga", 0.6667, 0.8333, 0.1105], ["Ga", 0.5, 0.0, 0.1105], ["Ga", 0.6667, 0.3333, 0.1105], ["Ga", 0.8333, 0.6667, 0.1105], ["Ga", 0.8333, 0.1667, 0.1105], ["N", 0.1667, 0.6667, 0.1241], ["N", 0.3333, 1.0, 0.1241], ["N", 0.1667, 0.1667, 0.1241], ["N", 0.3333, 0.5, 0.1241], ["N", 0.5, 0.8333, 0.1241], ["N", 0.5, 0.3333, 0.1241], ["N", 0.6667, 0.6667, 0.1241], ["N", 0.8333, 1.0, 0.1241], ["N", 0.6667, 0.1667, 0.1241], ["N", 0.8333, 0.5, 0.1241], ["N", 0.0, 0.8333, 0.1241], ["N", 1.0, 0.3333, 0.1241], ["Ga", 0.1667, 0.6667, 0.1657], ["Ga", 0.3333, 1.0, 0.1657], ["Ga", 0.1667, 0.1667, 0.1657], ["Ga", 0.3333, 0.5, 0.1657], ["Ga", 0.5, 0.8333, 0.1657], ["Ga", 0.5, 0.3333, 0.1657], ["Ga", 0.6667, 0.6667, 0.1657], ["Ga", 0.8333, 1.0, 0.1657], ["Ga", 0.6667, 0.1667, 0.1657], ["Ga", 0.8333, 0.5, 0.1657], ["Ga", 0.0, 0.8333, 0.1657], ["Ga", 1.0, 0.3333, 0.1657], ["N", 0.0, 0.5, 0.1794], ["N", 0.1667, 0.8333, 0.1794], ["N", 0.0, 0.0, 0.1794], ["N", 0.1667, 0.3333, 0.1794], ["N", 0.3333, 0.6667, 0.1794], ["N", 0.3333, 0.1667, 0.1794], ["N", 0.5, 0.5, 0.1794], ["N", 0.6667, 0.8333, 0.1794], ["N", 0.5, 0.0, 0.1794], ["N", 0.6667, 0.3333, 0.1794], ["N", 0.8333, 0.6667, 0.1794], ["N", 0.8333, 0.1667, 0.1794], ["Ga", 0.0, 0.5, 0.221], ["Ga", 0.1667, 0.8333, 0.221], ["Ga", 0.0, 0.0, 0.221], ["Ga", 0.1667, 0.3333, 0.221], ["Ga", 0.3333, 0.6667, 0.221], ["Ga", 0.3333, 0.1667, 0.221], ["Ga", 0.5, 0.5, 0.221], ["Ga", 0.6667, 0.8333, 0.221], ["Ga", 0.5, 0.0, 0.221], ["Ga", 0.6667, 0.3333, 0.221], ["Ga", 0.8333, 0.6667, 0.221], ["Ga", 0.8333, 0.1667, 0.221], ["N", 0.1667, 0.6667, 0.2346], ["N", 0.3333, 1.0, 0.2346], ["N", 0.1667, 0.1667, 0.2346], ["N", 0.3333, 0.5, 0.2346], ["N", 0.5, 0.8333, 0.2346], ["N", 0.5, 0.3333, 0.2346], ["N", 0.6667, 0.6667, 0.2346], ["N", 0.8333, 1.0, 0.2346], ["N", 0.6667, 0.1667, 0.2346], ["N", 0.8333, 0.5, 0.2346], ["N", 0.0, 0.8333, 0.2346], ["N", 1.0, 0.3333, 0.2346], ["H", 0.3333, 1.0, 0.2563], ["H", 0.1667, 0.1667, 0.2563], ["H", 0.3333, 0.5, 0.2563], ["H", 0.5, 0.8333, 0.2563], ["H", 0.6667, 0.6667, 0.2563], ["H", 0.6667, 0.1667, 0.2563], ["H", 0.8333, 0.5, 0.2563], ["H", 0.0, 0.8333, 0.2563], ["H", 1.0, 0.3333, 0.2563], ["O", 0.2184, 0.5448, 0.9058], ["Y", 0.0553, 0.9168, 0.933], ["O", 0.3162, 0.6754, 0.9602], ["O", 0.7918, 0.131, 0.6953], ["Y", 0.3987, 0.7596, 0.8047], ["Y", 0.3245, 0.3264, 0.7225], ["O", 0.5234, 0.886, 0.6885], ["O", 0.2025, 0.7566, 0.7899], ["Y", 0.6391, 0.1196, 0.6617], ["Y", 0.5263, 0.6409, 0.7533], ["O", 0.6541, 0.2978, 0.7918], ["O", 0.994, 0.969, 0.6875], ["Y", 0.5854, 0.7258, 0.6819], ["O", 0.2534, 0.2632, 0.6796], ["Y", 0.3522, 0.4218, 0.8161], ["O", 0.098, 0.8692, 0.7465], ["O", 0.1943, 0.852, 0.9082], ["Ge", 0.9266, 0.754, 0.8598], ["Y", 0.3851, 0.0137, 0.932], ["O", 0.979, 0.9028, 0.8366], ["O", 0.1284, 0.3162, 0.6331], ["O", 0.474, 0.501, 0.64], ["O", 0.6608, 0.2552, 0.8565], ["Y", 0.2651, 0.4655, 0.6628], ["O", 0.8176, 0.1524, 0.6352], ["O", 0.3066, 0.0736, 0.8536], ["Y", 0.9186, 0.0479, 0.8142], ["O", 0.4446, 0.7986, 0.7552], ["O", 0.0291, 0.4373, 0.8583], ["O", 0.5235, 0.5402, 0.9622], ["O", 0.2619, 0.3888, 0.8608], ["Y", 0.4946, 0.3301, 0.66], ["O", 0.0973, 0.5007, 0.743], ["Y", 0.0285, 0.2131, 0.9359], ["O", 0.4798, 0.9332, 0.9014], ["O", 0.5427, 0.6333, 0.799], ["Y", 0.9632, 0.9576, 0.7345], ["O", 0.44, 0.9394, 0.8278], ["O", 0.9095, 0.7985, 0.8954], ["O", 0.6379, 0.3566, 0.9636], ["Y", 0.7731, 0.3344, 0.9344], ["O", 0.4983, 0.9681, 0.6327], ["Ge", 0.7042, 0.5121, 0.7156], ["O", 0.5319, 0.0039, 0.9608], ["Y", 0.1256, 0.3578, 0.7728], ["O", 0.8337, 0.4649, 0.7073], ["Y", 0.7309, 0.6479, 0.925], ["Y", 0.6251, 0.9728, 0.729], ["Y", 0.0526, 0.8419, 0.7938], ["O", 0.1284, 0.1215, 0.9094], ["O", 0.975, 0.483, 0.9586], ["O", 0.8321, 0.1949, 0.9069], ["Y", 0.6091, 0.4013, 0.8766], ["O", 0.5195, 0.2294, 0.9134], ["O", 0.6583, 0.3102, 0.6381], ["Ge", 0.204, 0.507, 0.8692], ["O", 0.1405, 0.2182, 0.8074], ["O", 0.4119, 0.5458, 0.7042], ["Y", 0.6926, 0.5296, 0.803], ["O", 0.216, 0.3526, 0.959], ["O", 0.9488, 0.1176, 0.8573], ["O", 0.5124, 0.4916, 0.9066], ["O", 0.9113, 0.9202, 0.7785], ["O", 0.9888, 0.0311, 0.9612], ["Y", 0.0601, 0.5694, 0.8184], ["Y", 0.498, 0.1573, 0.827], ["O", 0.6834, 0.5631, 0.7496], ["Y", 0.2041, 0.0503, 0.6636], ["O", 0.7648, 0.6087, 0.8494], ["O", 0.1759, 0.841, 0.9615], ["O", 0.7661, 0.1737, 0.7536], ["O", 0.411, 0.0803, 0.6773], ["O", 0.8287, 0.1705, 0.9601], ["Y", 0.4238, 0.6111, 0.9302], ["O", 0.7003, 0.8129, 0.6401], ["Ge", 0.7711, 0.2363, 0.7886], ["O", 0.1643, 0.8553, 0.6388], ["Y", 0.1536, 0.1411, 0.8642], ["O", 0.5102, 0.3737, 0.8299], ["O", 0.6962, 0.8286, 0.7245], ["Y", 0.9735, 0.162, 0.6638], ["O", 0.7495, 0.1078, 0.8135], ["Y", 0.3051, 0.873, 0.867], ["O", 0.3358, 0.1872, 0.6315], ["O", 0.945, 0.3614, 0.7955], ["Y", 0.1953, 0.7263, 0.7425], ["Y", 0.3351, 0.8458, 0.6642], ["O", 0.2362, 0.5307, 0.8028], ["O", 0.3075, 0.6565, 0.6391], ["Y", 0.14, 0.6585, 0.9358], ["Y", 0.6633, 0.9888, 0.927], ["O", 0.0767, 0.2092, 0.7341], ["O", 0.1574, 0.7174, 0.6937], ["O", 0.6362, 0.7857, 0.9277], ["O", 0.7848, 0.4934, 0.9067], ["Y", 0.9258, 0.3252, 0.7209], ["O", 0.0706, 0.7317, 0.851], ["O", 0.0378, 0.4001, 0.6788], ["O", 0.3514, 0.4199, 0.7637], ["O", 0.3138, 0.1292, 0.9617], ["Y", 0.8413, 0.2312, 0.8618], ["Y", 0.8834, 0.8065, 0.6551], ["O", 0.5395, 0.3658, 0.7071], ["O", 0.8869, 0.6307, 0.6348], ["O", 0.011, 0.0128, 0.6342], ["O", 0.7408, 0.6419, 0.6887], ["Y", 0.9838, 0.5636, 0.671], ["Y", 0.4413, 0.3297, 0.9419], ["O", 0.8755, 0.7217, 0.9594], ["O", 0.2942, 0.6688, 0.8511], ["O", 0.9129, 0.6258, 0.7979]]}, "definitions": "The barrier for holes is the channel's valence edge less the insulator's, and that for electrons is the insulator's conduction edge less the channel's. By our own rule, the glass's valence edge passes over one filled level for every 20 anions, which in oxides usually puts it 0.2 to 0.7 eV under the highest, and with nitrogen can put it further. Its conduction edge passes over up to as many empty levels that are spread over fewer than ten atoms.", "run_times": ["r²SCAN and HSE06 on the channel's crystal (4 atoms): 11 s on 16 vCPUs (Intel Xeon).", "melt, quench and vibrations of the glass with PET-MAD, 6 runs (102 atoms): 1,871 to 2,414 s each on 4 vCPUs (AMD EPYC).", "r²SCAN relaxation of the glass in the DFT code, 6 runs (102 atoms): 98 to 624 s each on 16 vCPUs (AMD EPYC, Intel Xeon).", "levels of the glass in the DFT code, once with HSE06 and twice with dielectric-dependent PBE0, 6 runs (102 atoms): 243 to 531 s each on 16 vCPUs (AMD EPYC, Intel Xeon).", "melt and quench of the insulator on the channel with PET-MAD, 10 runs (279 atoms): 704 to 1,268 s each on 16 vCPUs (AMD EPYC, Intel Xeon).", "r²SCAN relaxation of the stack in the DFT code, 10 runs (369 atoms): 360 to 1,029 s each on 16 vCPUs (Intel Xeon)."]}